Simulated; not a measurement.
{"formula": "Cs2Pd3USe6", "space_group": "Fmmm", "property": "magnetic ground state among collinear orders", "method": {"name": "r²SCAN+rVV10", "program": "dft", "known_error": "On compounds of Ce, Yb and the actinides in our tests, it told rightly whether a magnet has a net moment or is an antiferromagnet in 29 of 41, and gave moments to 30 of 43 that have no magnetic order. Its competing phases and elements may have used any of our builds. Put on one zero, their energies agreed within 0.13 meV per atom in nine of ten, but about one magnetic run in fifty ended in another state."}, "notes": ["The moments are spins alone, and a site's is that within a sphere whose radius is about 0.4 of its atom's shortest bond.", "The values with spin–orbit coupling rest on a further run, with no atom moved and the spins started along c. All the others leave it out. A small change in an actinide's spin doesn't show that the coupling matters little.", "A partly filled 5f shell has several states in r²SCAN, and a calculation can end in one that is up to 0.1 eV per atom above the lowest, with another gap and another ranking of the magnetic orders.", "The moments on uranium are the spins alone, without the orbital moment, which opposes the spin and is usually as large or larger. The real moments on uranium, and their order, may be quite different, or they may vanish.", "r²SCAN puts the filled 5f levels of uranium too high and the empty ones too low, so the real gap may be much wider than r²SCAN's."], "caution": "Some of these results are doubtful; see the notes after them.", "structure": {"cell": {"a": 10.11, "b": 15.603, "c": 17.588}, "sites": [["Cs", "8f", 0.25, 0.25, 0.25], ["Cs", "8h", 0, 0.1969, 0], ["Pd", "8g", 0.3285, 0, 0], ["Pd", "16n", 0.1642, 0, 0.1591], ["U", "8i", 0, 0, 0.3326], ["Se", "16m", 0, 0.1077, 0.2002], ["Se", "32p", 0.1904, 0.11, 0.4001]], "relaxed_in": "r²SCAN+rVV10", "starting_structure": "a measured one from the Crystallography Open Database"}, "values": {"magnetic_order": "ferromagnetic", "kind_of_order_is_decided_in_this_method": false, "net_moment_μB_per_formula_unit": 2.0, "magnetisation_T": 0.067, "site_moments_μB": {"U": 1.89}, "with_spin_orbit": {"sizes_of_spin_moments_μB": {"U": 1.75}, "net_spin_moment_μB_per_formula_unit": 1.9}, "without_it_on_the_same_k_points": {"sizes_of_spin_moments_μB": {"U": 1.89}, "net_spin_moment_μB_per_formula_unit": 2.0}, "list_of_orders": [{"order": "parallel spins", "energy_meV_per_magnetic_atom": 0}, {"order": "spins opposed in none of the U–U pairs at 5.83 Å, none at 5.89 Å and all at 8.32 Å", "energy_meV_per_magnetic_atom": 0.1}, {"order": "spins opposed in none of the U–U pairs at 5.83 Å, all at 5.89 Å and all at 8.32 Å", "energy_meV_per_magnetic_atom": 0.7}, {"order": "spins opposed in none of the U–U pairs at 5.83 Å, all at 5.89 Å and none at 8.32 Å", "energy_meV_per_magnetic_atom": 0.8}, {"order": "spins opposed in all of the U–U pairs at 5.83 Å, none at 5.89 Å and none at 8.32 Å", "energy_meV_per_magnetic_atom": 1.8}]}, "ground_state": {"method": "r²SCAN+rVV10", "program": "dft", "energy_above_hull_meV_per_atom": 0}, "notes_on_the_results": {"notes": ["By their coarse meshes of k-points, the list's energies can be several meV off.", "The magnetic order is undecided, since the lowest states are too close to rank with confidence. One of them has opposed spins and no net moment, and the values are for another.", "This is the lowest state found from 11 collinear starts. The list's distances and energies, per U, are from rougher runs with fewer k-points, on the structure relaxed from parallel spins. With the full k-points, and relaxed only where that promised a gain, the best other state lies 0.1 meV per U higher. The gap depends on the order: in r²SCAN+rVV10 and on the same k-points, another state, with opposed spins and no net moment, has a gap that is 0.10 eV wider. In the rougher runs, an opposed order at +1.8 meV per U has a gap in r²SCAN+rVV10 that is 0.25 eV wider than parallel spins'. The list leaves out further states, from +1.1 up.", "The ground state's band edges weren't searched for again with spin–orbit coupling, so its gap with that may be too wide."]}}